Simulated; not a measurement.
{"formula": "BaLaZn2Ge2", "space_group": "P-3m1", "property": "surface energy and work function", "of": {"face": "(0 0 0 1)", "terminations": ["ZnGe, with La at 2.12 Å beneath it as cut", "Ba, with ZnGe at 2.55 Å beneath it as cut"]}, "method": {"name": "r²SCAN on a slab", "program": "dft", "known_error": "In our r²SCAN tests, work functions were 0.2 eV too low on average and up to 0.7 (37 faces of 16 crystals), and five elements' mean surface energies within 21% of measurement; compounds' are untested."}, "notes": ["The surface stress is rough: in our test on one face of a metal, it went from 0.8 to 1.9 N/m with the mesh and the thickness.", "The cut breaks 18.5 Ba–Ge (3.55 Å) and 18.5 Ba–Zn (3.60 Å) bonds per nm², for the two new faces together.", "The slab's two sides differ, so its energy and stress are their means, and any pair of numbers is in the order of the terminations.", "The slab is bare and stoichiometric. A learned potential (PET-OMat) chose its cut and starting positions, from which r²SCAN relaxed it, with its middle held. A reconstruction may have been missed, and no other thickness was tried."], "caution": "Some of these results are doubtful; see the notes after them.", "values": {"mean_surface_energy_J_per_m2": 0.87, "work_function_eV": [4.26, 2.93], "mean_tensile_surface_stress_averaged_over_directions_N_per_m": -0.2, "outer_atoms_move_out_from_slab_middle_A": [{"Ge": -0.37, "Zn": 0.04}, {"Ba": -0.1}]}, "structure": {"cell": {"a": 4.331, "c": 9.343}, "sites": [["Ba", "1a", 0, 0, 0], ["La", "1b", 0, 0, 0.5], ["Zn", "2d", "1/3", "2/3", 0.2772], ["Ge", "2d", "1/3", "2/3", 0.7309]], "relaxed_in": "r²SCAN", "starting_structure": "a calculated one from the Alexandria database", "slab": {"atoms": 12, "thickness_A": 18.7, "surface_cell": {"a": 4.33, "b": 4.33, "gamma": 120.0}}}, "ground_state": {"method": "r²SCAN", "program": "dft", "energy_above_hull_meV_per_atom": 5, "magnetic_order": "none"}, "notes_on_the_results": {"notes": ["Those differ slightly, which adds to the error of any difference between the runs, and can by itself fail a check.", "Another cut of this face gives 0.88 J/m²."]}, "run_times": {"this_property": ["The learned potential PET-OMat, first guess at the structure, which DFT may not use (6 atoms): 9 s on 4 vCPUs (AMD EPYC).", "The learned potential PET-OMat, screening and relaxations of candidate slabs, 3 runs (at most 112 atoms): from 40 s (1 face) to 3.5 min (13 faces) on 16 vCPUs (AMD EPYC), summing to 5.4 min.", "r²SCAN relaxation in a fixed cell, 6 runs (cell with vacuum): from 25 s (12 atoms, 81 k-points, 7 steps) to 2.6 min (24 atoms, 36 k-points, 6 steps) on 16 vCPUs, summing to 5.8 min.", "r²SCAN single point, 4 runs: from 18 s (6 atoms, 1,183 k-points) to 74 s (6 atoms, 1,482 k-points) on 4 vCPUs (Intel Xeon), summing to 3.5 min.", "r²SCAN single point, 7 runs: from 16 s (12 atoms, 728 k-points) to 1.9 min (24 atoms, 78 k-points, cell with vacuum) on 16 vCPUs, summing to 6.1 min.", "r²SCAN single point (24 atoms, 104 k-points, cell with vacuum): 55 s on 16 vCPUs (AMD EPYC).", "Together these used 5.1 vCPU-hours.", "These runs were for 6 cuts of its faces together."]}}